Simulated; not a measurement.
{"formula": "ZrGeTe3", "space_group": "Pnma", "property": "spin–orbit splittings at the band edges", "method": {"name": "r²SCAN with spin–orbit coupling", "program": "dft", "known_error": "In our tests on 11 semiconductors with no atom heavier than tellurium, r²SCAN's split-off energies were typically 5% under the measured ones (in Carrier and Wei, arXiv:cond-mat/0403409), while its gaps are usually too narrow, and its spin splittings have had only one test against measurement (Sakano et al., arXiv:1205.3005)."}, "notes": ["The bands, and so the gap, were made self-consistent with spin–orbit coupling, with no atom moved.", "The crystal has an inversion, which with time reversal keeps every level twofold, so no band's spins are split.", "The remaining notes are on the crystal's structure and ground state.", "The ground state's band edges weren't searched for again with spin–orbit coupling, so its gap with that may be too wide. The ground state's two gaps alone don't show whether spin–orbit coupling has inverted the bands.", "With spin–orbit coupling a gap in r²SCAN+rVV10 is usually too narrow, unless the bands are inverted, so it needn't be nearer the real one than the gap without."], "caution": "Some of these results are doubtful; see the notes after them.", "structure": {"cell": {"a": 10.487, "b": 4.021, "c": 15.074}, "sites": [["Zr", "4c", 0.1566, 0.25, 0.0412], ["Ge", "4c", 0.0692, 0.25, 0.6393], ["Te", "4c", 0.0077, 0.25, 0.8802], ["Te", "4c", 0.1697, 0.25, 0.4696], ["Te", "4c", 0.2842, 0.25, 0.2113]], "relaxed_in": "r²SCAN+rVV10", "starting_structure": "a calculated one from the Alexandria database"}, "values": {"r²SCAN_gap_without_the_coupling_eV": 0.19, "r²SCAN_gap_with_the_coupling_eV": 0.08, "valence_top_at": "Γ", "conduction_bottom_at": "Γ", "valence_spin_splitting_meV": 0, "valence_spin_splitting_coefficient_α_eV_Å": 0, "conduction_spin_splitting_meV": 0, "conduction_spin_splitting_coefficient_α_eV_Å": 0}, "ground_state": {"method": "r²SCAN+rVV10", "program": "dft", "energy_above_hull_meV_per_atom": 57, "magnetic_order": "none"}, "notes_on_the_results": {"notes": ["In so narrow a gap the coupling may have inverted the bands, which this calculation doesn't check.", "Without the coupling, the valence edge at Γ has three levels within 366 meV. With it, the second pair of levels there lies 257 meV lower than the first, and the third 476 meV lower. The closest fit to one threefold level has a split-off energy of 248 meV. That doesn't count as a value, since levels so far apart may be unrelated, and fit by chance.", "Without the coupling, the conduction edge isn't a threefold level that lies clear of the other bands, so it gets no split-off energy.", "The remaining notes are on the crystal's structure and ground state.", "In r²SCAN+rVV10, a gap as narrow as this crystal's is often half the real one, or less."]}, "run_times": {"this_property": ["r²SCAN single point, 2 runs (20 atoms): 11 s (16 k-points) and 55 s (60 k-points) on 4 vCPUs (Intel Xeon).", "r²SCAN single point with band energies, 3 runs (20 atoms, 32 k-points): from 13 s (bands at 10 k-points) to 25 s (bands at 64 k-points) on 16 vCPUs (AMD EPYC), summing to 58 s.", "r²SCAN+SOC single point with band energies (20 atoms, 32 k-points, with a search for the band edges over many further k-points): 52 s on 16 vCPUs (AMD EPYC).", "Together these used 34 vCPU-minutes."]}}